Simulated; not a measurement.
{"formula": "Ba2Pd6AuBi", "space_group": "R-3", "property": "optical response and colour of a metal", "method": {"name": "r²SCAN", "program": "dft", "known_error": "In our tests on 21 metals, its reflectance near 633 nm missed the measured one by 4 percentage points in the median, but by 19 to 28 in copper, TiN and AuAl₂, and in an earlier test by 38 in VN."}, "notes": ["The spectrum is that of independent particles, without local fields or spin–orbit coupling. The free electrons' damping isn't calculated, but taken as 0.1 eV. The transitions between bands are smeared by 0.1 eV, and their lifetimes, which would smooth peaks and dips, are left out.", "A reflectance is a flat surface's at normal incidence, and the colour is that of its mirror reflection in daylight. They and ε are means over polarisations. The film is free-standing and has that mean ε, and the sunlight is AM1.5G. The sphere is far smaller than the wavelength, and a value for a range is a mean over photon energy.", "The lowest plasmon is taken as the first energy at which ε₁ rises through zero with an ε₂ under 2, or under 5 if that zero is sharp."], "values": {"unscreened_plasma_energy_of_free_electrons_eV": 1.74, "least_unscreened_plasma_energy_over_polarisations_eV": 1.42, "polarisation_of_plasmon_and_onset": "across c", "lowest_plasmon_eV": null, "interband_onset_eV": null, "reflectance_percent": {"450 nm": 48, "550 nm": 52, "633 nm": 51, "650 nm": 51}, "permittivity_at_633_nm": {"ε1": -0.64, "ε2": 15}, "interband_ε2": {"0.5 eV": 67, "0.75 eV": 46, "1 eV": 31, "1.25 eV": 23, "1.5 eV": 20, "2 eV": 15, "3 eV": 8.7, "5 eV": 5.3}, "plasmonic_quality_−ε1/ε2_at_633_nm": 0.04, "colour_CIELAB": {"L*": 77, "a*": -2, "b*": 4, "C*": 4}, "sunlight_absorbed_by_an_opaque_piece_percent": 45, "daylight_through_a_10_nm_film_percent": 32, "width_of_hyperbolic_range_eV": 0.0, "absorption_of_a_small_sphere_in_water_um2_per_um3": {"400 to 700 nm": 22, "700 to 1350 nm": 6.8}, "mean_interband_ε2_from_800_to_2500_nm": 35}, "structure": {"cell": {"a": 7.08, "c": 16.123}, "sites": [["Ba", "6c", 0, 0, 0.1972], ["Pd", "18f", 0.0414, 0.2504, 0.6334], ["Au", "3a", 0, 0, 0], ["Bi", "3b", 0, 0, 0.5]], "relaxed_in": "r²SCAN", "starting_structure": "a calculated one from the Alexandria database"}, "ground_state": {"method": "r²SCAN", "program": "dft", "energy_above_hull_meV_per_atom": 78, "magnetic_order": "none"}, "notes_on_the_results": {"notes": ["The free electrons' plasma energy is 1.74 eV (1.9 across c and 1.4 along c). The plasmon is given for light polarised across c, where the crystal conducts best. That polarisation's ε₁ first rises through zero at 0.51 eV, but with an ε₂ of 66 that is too damped to count as a plasmon. That polarisation has no plasmon up to 24 eV.", "For light polarised across c, the ε₂ of the transitions between bands is already over 1 at 0.3 eV, the lowest energy that is looked at, so no onset is given.", "At 633 nm, by axis, ε is −4.3 + 16i across c and 6.7 + 12i along c. Depending on the polarisation, it reflects 56% across c and 40% along c, a contrast of 16 points.", "The absorption of a small sphere of it in water has no strong, clear peak between 0.5 and 5 eV, but rises to 72 μm² per μm³ by 5 eV. The sphere's plasmon needs ε₁ near −3.5 and a small ε₂.", "From 1.25 eV to 4.23 eV, ε₁ is negative for one polarisation and positive for another, and that is the widest of several such stretches. But to count as hyperbolic it has to be larger in size than ε₂ in both, and no such range is 0.05 eV wide. Within that stretch it comes nearest at 2.25 eV, where ε is −5.4 + 13i across c and 5.6 + 14i along c."]}, "run_times": {"this_property": ["r²SCAN single point with independent-particle optics (10 atoms, 324 k-points, 188 bands, k·p interpolation between the k-points): 7.2 min on 4 vCPUs (Intel Xeon)."]}}